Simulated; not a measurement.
{"series": "AlN with 4 Zn on cation sites and 4 Ti on cation sites, in a cell of 48 formula units, as a film", "what_changes": "the strain", "about": "These values are gathered from the members' own records, and the series may have further members that aren't given here. A pair of members is compared in the methods that have both. The methods disagree on it if two put it in opposite orders, each by more than any stated margin, and it's otherwise too close to tell if one is within that margin. Signs are counted likewise. A percentage is null where the mean size is within the margin. Agreement between methods doesn't show that they're right.", "quantities": [{"quantity": "the wurtzite phase's gap, in eV", "methods_and_checks": ["DFT, from structures that the learned potential PET-MAD proposed. Each semilocal functional has its own relaxations, and any other method is a single point on those of r²SCAN+rVV10. A film is a bulk cell, strained from its own composition's stress-free wurtzite phase. The gap counts a defect's level. The nearest checks against measurements follow. The HSE06 gap, against AlScN, AlBN, AlYN and ZnMgO films: 12% off on 13 values (mark 10%); the changes are 39% off; 7 of 8 go the right way. This missed our marks."], "members": [{"member": "-3%", "r²SCAN+rVV10": 2.01, "r²SCAN": 2.01, "PBEsol": 1.74, "LDA": 1.71, "HSE06": 2.96}, {"member": "-2%", "r²SCAN+rVV10": 2.07, "r²SCAN": 2.07, "PBEsol": 1.8, "LDA": 1.78, "HSE06": 3.02}, {"member": "-1%", "r²SCAN+rVV10": 2.05, "r²SCAN": 2.06, "PBEsol": 1.8, "LDA": 1.78, "HSE06": 3.01}, {"member": "0%", "r²SCAN+rVV10": 2.02, "r²SCAN": 2.02, "PBEsol": 1.76, "LDA": 1.74, "HSE06": 2.98}, {"member": "1%", "r²SCAN+rVV10": 1.98, "r²SCAN": 1.99, "PBEsol": 1.72, "LDA": 1.7, "HSE06": 2.94}, {"member": "2%", "r²SCAN+rVV10": 1.94, "r²SCAN": 1.95, "PBEsol": 1.68, "LDA": 1.66, "HSE06": 2.9}, {"member": "3%", "r²SCAN+rVV10": 1.9, "r²SCAN": 1.91, "PBEsol": 1.64, "LDA": 1.62, "HSE06": 2.86}], "agreement": {"margin": 0.03, "all methods": {"on_each_member's_sign": {"agree": 7, "disagree": 0}, "on_each_pair's_order": {"agree": 16, "disagree": 0, "too_close_to_tell": 5}}, "r²SCAN against r²SCAN+rVV10": {"on_each_member's_sign": {"agree": 7, "disagree": 0}, "on_each_pair's_order": {"agree": 16, "disagree": 0, "too_close_to_tell": 5}, "mean_difference": 0.00571, "mean_absolute_difference_as_percent_of_the_mean_size": 0.3, "mean_absolute_difference_in_changes_between_members_as_percent_of_their_mean_size": 7.8}, "PBEsol against r²SCAN+rVV10": {"on_each_member's_sign": {"agree": 7, "disagree": 0}, "on_each_pair's_order": {"agree": 17, "disagree": 0, "too_close_to_tell": 4}, "mean_difference": -0.261, "mean_absolute_difference_as_percent_of_the_mean_size": 13.1, "mean_absolute_difference_in_changes_between_members_as_percent_of_their_mean_size": 10.4}, "LDA against r²SCAN+rVV10": {"on_each_member's_sign": {"agree": 7, "disagree": 0}, "on_each_pair's_order": {"agree": 17, "disagree": 0, "too_close_to_tell": 4}, "mean_difference": -0.283, "mean_absolute_difference_as_percent_of_the_mean_size": 14.2, "mean_absolute_difference_in_changes_between_members_as_percent_of_their_mean_size": 14.3}, "HSE06 against r²SCAN+rVV10": {"on_each_member's_sign": {"agree": 7, "disagree": 0}, "on_each_pair's_order": {"agree": 17, "disagree": 0, "too_close_to_tell": 4}, "mean_difference": 0.957, "mean_absolute_difference_as_percent_of_the_mean_size": 48.0, "mean_absolute_difference_in_changes_between_members_as_percent_of_their_mean_size": 6.5}}}, {"quantity": "the barrier to uniform reversal by the layered hexagonal structure, in meV per formula unit", "methods_and_checks": ["DFT, from structures that the learned potential PET-MAD proposed. Each semilocal functional has its own relaxations, and any other method is a single point on those of r²SCAN+rVV10. A film is a bulk cell, strained from its own composition's stress-free wurtzite phase. A barrier is its top over the starting state, so it leaves out the larger climb from any lower structure on the way. Barriers have no measured values. The nearest checks against measurements follow, for r²SCAN+rVV10. The steepest slope of a uniform reversal's energy against its polarisation, in stress-free cells, against alloy films' coercive fields: 4.0 times as large on 9 values (mark 50%). This missed our marks. In clamped AlScN it's 6 times. Films switch by nuclei and moving walls. That slope's relative changes, against those of coercive fields: the changes are 39% off; 12 of 14 go the right way. This met our marks."], "members": [{"member": "-3%", "r²SCAN+rVV10": 598.3, "r²SCAN": 597.8, "PBEsol": 556.7, "LDA": 574.0, "HSE06": 592.9}, {"member": "-2%", "r²SCAN+rVV10": 511.2, "r²SCAN": 513.4, "PBEsol": 470.7, "LDA": 483.5, "HSE06": 507.2}, {"member": "-1%", "r²SCAN+rVV10": 430.4, "r²SCAN": 434.6, "PBEsol": 391.4, "LDA": 400.3, "HSE06": 427.6}, {"member": "0%", "r²SCAN+rVV10": 355.5, "r²SCAN": 361.5, "PBEsol": 318.5, "LDA": 323.9, "HSE06": 354.0}, {"member": "1%", "r²SCAN+rVV10": 286.1, "r²SCAN": 293.4, "PBEsol": 251.4, "LDA": 253.7, "HSE06": 285.7}, {"member": "2%", "r²SCAN+rVV10": 221.4, "r²SCAN": 229.8, "PBEsol": 189.5, "LDA": 189.0, "HSE06": 222.1}, {"member": "3%", "r²SCAN+rVV10": 160.8, "r²SCAN": 169.9, "PBEsol": 132.0, "LDA": 129.2, "HSE06": 162.5}], "agreement": {"margin": 2.0, "all methods": {"on_each_member's_sign": {"agree": 7, "disagree": 0}, "on_each_pair's_order": {"agree": 21, "disagree": 0}}, "r²SCAN against r²SCAN+rVV10": {"on_each_member's_sign": {"agree": 7, "disagree": 0}, "on_each_pair's_order": {"agree": 21, "disagree": 0}, "mean_difference": 5.24, "mean_absolute_difference_as_percent_of_the_mean_size": 1.5, "mean_absolute_difference_in_changes_between_members_as_percent_of_their_mean_size": 2.2}, "PBEsol against r²SCAN+rVV10": {"on_each_member's_sign": {"agree": 7, "disagree": 0}, "on_each_pair's_order": {"agree": 21, "disagree": 0}, "mean_difference": -36.2, "mean_absolute_difference_as_percent_of_the_mean_size": 9.9, "mean_absolute_difference_in_changes_between_members_as_percent_of_their_mean_size": 2.9}, "LDA against r²SCAN+rVV10": {"on_each_member's_sign": {"agree": 7, "disagree": 0}, "on_each_pair's_order": {"agree": 21, "disagree": 0}, "mean_difference": -30.0, "mean_absolute_difference_as_percent_of_the_mean_size": 8.2, "mean_absolute_difference_in_changes_between_members_as_percent_of_their_mean_size": 1.7}, "HSE06 against r²SCAN+rVV10": {"on_each_member's_sign": {"agree": 7, "disagree": 0}, "on_each_pair's_order": {"agree": 21, "disagree": 0}, "mean_difference": -1.67, "mean_absolute_difference_as_percent_of_the_mean_size": 0.6, "mean_absolute_difference_in_changes_between_members_as_percent_of_their_mean_size": 1.6}}}, {"quantity": "the barrier on the lowest free path found, in meV per formula unit", "methods_and_checks": ["DFT, from structures that the learned potential PET-MAD proposed. Each semilocal functional has its own relaxations, and any other method is a single point on those of r²SCAN+rVV10. A film is a bulk cell, strained from its own composition's stress-free wurtzite phase. A barrier is its top over the starting state, so it leaves out the larger climb from any lower structure on the way. On a free path the rows of atoms needn't reverse in step, so its barrier depends on the cell's size. The main method is r²SCAN+rVV10. The other methods have only the saddle that is highest in the main one. Barriers have no measured values. The nearest checks against measurements follow, for r²SCAN+rVV10. The steepest slope of a uniform reversal's energy against its polarisation, in stress-free cells, against alloy films' coercive fields: 4.0 times as large on 9 values (mark 50%). This missed our marks. In clamped AlScN it's 6 times. Films switch by nuclei and moving walls. That slope's relative changes, against those of coercive fields: the changes are 39% off; 12 of 14 go the right way. This met our marks."], "members": [{"member": "-3%", "note": "Its own record lists a doubt. ", "r²SCAN+rVV10": 90.7, "r²SCAN": 85.7, "PBEsol": 89.9, "LDA": 94.4, "HSE06": 86.1}, {"member": "-2%", "r²SCAN+rVV10": 89.7, "r²SCAN": 84.9, "PBEsol": 88.5, "LDA": 92.8, "HSE06": 85.3}, {"member": "-1%", "r²SCAN+rVV10": 87.7, "r²SCAN": 83.4, "PBEsol": 86.1, "LDA": 90.3, "HSE06": 83.8}, {"member": "0%", "r²SCAN+rVV10": 81.8, "r²SCAN": 78.2, "PBEsol": 79.2, "LDA": 82.7, "HSE06": 78.0}, {"member": "1%", "r²SCAN+rVV10": 77.5, "r²SCAN": 74.3, "PBEsol": 74.7, "LDA": 77.9, "HSE06": 74.1}, {"member": "2%", "r²SCAN+rVV10": 73.0, "r²SCAN": 70.3, "PBEsol": 69.9, "LDA": 72.7, "HSE06": 70.1}, {"member": "3%", "r²SCAN+rVV10": 68.4, "r²SCAN": 66.2, "PBEsol": 65.0, "LDA": 67.3, "HSE06": 66.0}], "agreement": {"margin": 2.0, "all methods": {"on_each_member's_sign": {"agree": 7, "disagree": 0}, "on_each_pair's_order": {"agree": 19, "disagree": 0, "too_close_to_tell": 2}}, "r²SCAN against r²SCAN+rVV10": {"on_each_member's_sign": {"agree": 7, "disagree": 0}, "on_each_pair's_order": {"agree": 19, "disagree": 0, "too_close_to_tell": 2}, "mean_difference": -3.69, "mean_absolute_difference_as_percent_of_the_mean_size": 4.5, "mean_absolute_difference_in_changes_between_members_as_percent_of_their_mean_size": 12.4}, "PBEsol against r²SCAN+rVV10": {"on_each_member's_sign": {"agree": 7, "disagree": 0}, "on_each_pair's_order": {"agree": 19, "disagree": 0, "too_close_to_tell": 2}, "mean_difference": -2.21, "mean_absolute_difference_as_percent_of_the_mean_size": 2.7, "mean_absolute_difference_in_changes_between_members_as_percent_of_their_mean_size": 11.6}, "LDA against r²SCAN+rVV10": {"on_each_member's_sign": {"agree": 7, "disagree": 0}, "on_each_pair's_order": {"agree": 19, "disagree": 0, "too_close_to_tell": 2}, "mean_difference": 1.33, "mean_absolute_difference_as_percent_of_the_mean_size": 2.1, "mean_absolute_difference_in_changes_between_members_as_percent_of_their_mean_size": 21.2}, "HSE06 against r²SCAN+rVV10": {"on_each_member's_sign": {"agree": 7, "disagree": 0}, "on_each_pair's_order": {"agree": 19, "disagree": 0, "too_close_to_tell": 2}, "mean_difference": -3.63, "mean_absolute_difference_as_percent_of_the_mean_size": 4.5, "mean_absolute_difference_in_changes_between_members_as_percent_of_their_mean_size": 9.1}}}, {"quantity": "the polarisation that reverses by the layered hexagonal structure, in μC/cm²", "methods_and_checks": ["DFT, from structures that the learned potential PET-MAD proposed. Each semilocal functional has its own relaxations, and any other method is a single point on those of r²SCAN+rVV10. A film is a bulk cell, strained from its own composition's stress-free wurtzite phase. The nearest checks against measurements follow, for r²SCAN+rVV10. The polarisation, against the remanent one of AlScN, AlBN, AlYN, AlGdN, GaScN and ZnMgO films: 7% off on 15 values (mark 10%); the changes are 37% off; 6 of 6 go the right way. This met our marks."], "members": [{"member": "-3%", "r²SCAN+rVV10": 146.0, "r²SCAN": 145.5, "PBEsol": 145.4, "LDA": 148.0}, {"member": "-2%", "r²SCAN+rVV10": 140.8, "r²SCAN": 140.4, "PBEsol": 140.0, "LDA": 142.4}, {"member": "-1%", "r²SCAN+rVV10": 135.6, "r²SCAN": 135.4, "PBEsol": 134.8, "LDA": 136.9}, {"member": "0%", "r²SCAN+rVV10": 130.6, "r²SCAN": 130.4, "PBEsol": 129.5, "LDA": 131.5}, {"member": "1%", "r²SCAN+rVV10": 125.5, "r²SCAN": 125.5, "PBEsol": 124.2, "LDA": 125.9}, {"member": "2%", "r²SCAN+rVV10": 120.4, "r²SCAN": 120.6, "PBEsol": 118.8, "LDA": 120.3}, {"member": "3%", "r²SCAN+rVV10": 115.2, "r²SCAN": 115.6, "PBEsol": 113.1, "LDA": 114.2}], "agreement": {"margin": 0.3, "all methods": {"on_each_member's_sign": {"agree": 7, "disagree": 0}, "on_each_pair's_order": {"agree": 21, "disagree": 0}}, "r²SCAN against r²SCAN+rVV10": {"on_each_member's_sign": {"agree": 7, "disagree": 0}, "on_each_pair's_order": {"agree": 21, "disagree": 0}, "mean_difference": -0.1, "mean_absolute_difference_as_percent_of_the_mean_size": 0.2, "mean_absolute_difference_in_changes_between_members_as_percent_of_their_mean_size": 2.9}, "PBEsol against r²SCAN+rVV10": {"on_each_member's_sign": {"agree": 7, "disagree": 0}, "on_each_pair's_order": {"agree": 21, "disagree": 0}, "mean_difference": -1.19, "mean_absolute_difference_as_percent_of_the_mean_size": 0.9, "mean_absolute_difference_in_changes_between_members_as_percent_of_their_mean_size": 4.6}, "LDA against r²SCAN+rVV10": {"on_each_member's_sign": {"agree": 7, "disagree": 0}, "on_each_pair's_order": {"agree": 21, "disagree": 0}, "mean_difference": 0.729, "mean_absolute_difference_as_percent_of_the_mean_size": 0.8, "mean_absolute_difference_in_changes_between_members_as_percent_of_their_mean_size": 9.3}}}]}